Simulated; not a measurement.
{"subject": "A step of wet etching: the Si–N bond of Si(NHSiH₃)₂F–NHSiH₃, attacked in water by H₂F₃⁻, with 3 further water molecules", "context": "The cluster is a free molecule that stands for one site of silicon nitride, with no lattice to hold it. The etchant is met in concentrated HF. Clusters and etchants are crossed systematically, so this needn't be a workable etch, and one step's rate isn't a film's etch rate.", "cluster_smiles": "F[Si:1](N[SiH3])(N[SiH3])[NH:2][SiH3]", "etchant_smiles": "[F-:3].F.F", "numbered_atoms": "1 is the centre, 2 leaves it, and 3 or an atom like it attacks. Protons on N, O, S and halogens are free to move, so the names are of the starting forms.", "total_charge": -1, "method": {"search": "A learned potential (OrbMol-v2), with a correction for the solvent that we fitted to DFT, searched at random for the complexes, intermediates and saddles, with protons passing directly or by way of the other molecules. It kept only paths on which the named etchant breaks the named bond, though a water may bind the centre too, and which leave the cluster's other bonds whole. So an attack by another of the molecules, on another bond or on a capping group may be faster. Most of that search ran on a quicker network that we taught to copy the potential, which then refined the lowest. All structures are closed shells, so no path by way of radicals, or of the solid's own electrons and holes, was searched.", "structures_and_vibrations": "B3LYP-D4 in PySCF, in a C-PCM continuum of water with SMD's radii (but at least 2 Å for metals), then converged the lowest candidates, followed each saddle downhill to both its ends by relaxations in short steps, and gave the vibrations, by differences of its forces. Its basis is def2-SVP on H to F, and def2-TZVP on heavier atoms without the main groups' f functions, with diffuse functions on N, chalcogens and halogens. Every structure, vibration and energy here is from DFT or beyond. ", "energies": "Final energies are single points by PySCF, in the def2-TZVPD basis with density fitting, in SMD's continuum of water at 25 °C, with SMD18's radii for Br and I and at least 2 Å for each metal. Elements past Kr have def2's scalar-relativistic core potentials, and there is no other relativity, no spin–orbit coupling and no counterpoise correction. The second continuum is C-PCM, with 1.2 times the van der Waals radii (1.32 Å for H, and at least 2.4 Å for metals) and no surface tensions. The values in a vacuum are on the same structures. There most ions with two or more negative charges don't bind their last electrons, which only the basis holds in. CCSD(T) is a composite estimate of its basis limit in a vacuum, with ωB97M-V's solvation energy added: Hartree–Fock in quadruple zeta, MP2's correlation extrapolated from triple and quadruple zeta (both by PySCF), and Psi4's DLPNO-CCSD(T) less its local MP2 in triple zeta, with its normal cut-offs, but for a tight one on pairs and looser ones on triples. The bases are jun-cc-pV(n+d)Z for H, B to F and Al to Cl, cc-pwCVnZ for the d block, and aug-cc-pwCVnZ less its highest diffuse shell for the heavier p block, with core potentials from Cu on. The d block's outer cores and the heavier p block's d shells are correlated, and other cores are frozen. On 14 small reactions of ours, the local approximation was 0.014 eV (0.6% of their mean size) from canonical CCSD(T) on average, and at most 0.04 eV (3%), and bound every complex a little too weakly.", "charges_and_bond_orders": "Charges, Wiberg's bond orders (both in intrinsic atomic orbitals) and frontier levels are ωB97M-V's in SMD. Atoms are numbered by their lines in that point's own structure, and angles are in degrees.", "free_energies": "A free energy adds to each method's energy the zero-point and thermal terms of a rigid rotor and harmonic oscillator, with Grimme's free-rotor entropy for soft modes, at 1 mol/L. Each state is the lowest arrangement that was found for it, with no symmetry number or entropy of conformers, so values are for one bond. Changes of conformer and of hydrogen bonds, the moves of protons away from an intermediate's centre or within the reactants' and products' complexes, and a metal's uptake of water are all taken to be fast.", "barriers_and_rates": "The barrier is the largest rise in free energy along the path, from the separate reactants, their complex, or any intermediate that is reached before that rise's top. B3LYP-D4, with estimated thermal terms, judges which minima off the path are so reached. But where such a minimum seemed deep enough to raise the barrier, and its way in lay within about 30 kJ/mol of that top, ωB97M-V at 25 °C settles it for all methods. Every method's barrier is along the path that is lowest by ωB97M-V, which needn't be its own lowest. Rates are Eyring's, with no tunnelling or recrossing. The continuum is that of pure water at 25 °C at every temperature, which is a rough stand-in for a hot or concentrated bath, and its own entropy is counted in the energy. Bringing molecules together costs a gas's entropy here, so a barrier from the separate reactants probably grows too fast with temperature, by roughly 15 kJ/mol in 100 K, and these rates give no reliable activation energy."}, "known_errors": "These calculations missed their check against measurements, in every method. On 31 measured rates of molecules in water, ωB97M-V's barriers are 13 kJ/mol (17%) off on average, which is over a hundredfold in rate. It orders 49 of 53 clearly different pairs of molecules' rates rightly, but its differences are about as far off as the measured ones are large. Against 19 etch rates of Si, Ge and their compounds, each taken as one site's barrier, it's 27 kJ/mol (30%) off, and orders only 16 of 21 clear pairs rightly, so it doesn't predict selectivities. Its 22 activation energies are 30 kJ/mol (51%) too low on average. No molecule tested an oxidation, fluoride's attack on Si, or any bond of Si or Ge but Si–O, and nothing tested HfO₂, ZrO₂, a low-k film or any III–V compound but AlN. For Si–N bonds, ωB97M-V's barriers are 38 kJ/mol (40%) too low on average against six etch rates of silicon nitride, and they wrongly make it faster than silica in dilute HF. In our own tests, three new searches in place of the one, with an earlier and less thorough way of following them up, moved 102 barriers by 4 kJ/mol (6%) on average, 13 of them by over 10, and by at most 26. Converging and vibrating the structures again in a triple-zeta basis on every atom moved 21 smaller cases' barriers by 1.2 kJ/mol (1.4%) on average, and by at most 4. The forces leave out the grid's response. Adding it, on a finer grid, moved 34 structures' free energies by 0.3 kJ/mol on average (0.4% of a typical barrier), and by at most 3.", "separate_reactants": {"about": "The zero of every level is the cluster alone at 1 mol/L, and the etchant together with its waters at 1 mol/L, each in the continuum.", "cluster": {"centre": "Si2", "centre's_charge": 1.86, "centre's_neighbours": [{"atoms": "Si2–N7", "group": "NH(Si), which leaves", "length_ang": 1.703, "bond_order": 0.79, "charge": -1.2, "hydrogen_bonds_accepted": 0}, {"atoms": "Si2–F1", "group": "F", "length_ang": 1.627, "bond_order": 0.61, "charge": -0.59, "hydrogen_bonds_accepted": 0, "angle_from_the_leaving_atom": 109}, {"atoms": "Si2–N3", "group": "NH(Si)", "length_ang": 1.703, "bond_order": 0.79, "charge": -1.2, "hydrogen_bonds_accepted": 0, "angle_from_the_leaving_atom": 111}, {"atoms": "Si2–N5", "group": "NH(Si)", "length_ang": 1.704, "bond_order": 0.79, "charge": -1.2, "hydrogen_bonds_accepted": 0, "angle_from_the_leaving_atom": 110}], "highest_filled_eV": -10.02, "lowest_empty_eV": 0.86}, "etchant_with_its_waters": {"molecules": "HF₂⁻ + HF + 3 H₂O", "highest_filled_eV": -11.493}}, "mechanism": "associative: the centre takes a new group, and the bond breaks afterwards", "lowest_path_found": [{"point": "the reactants' complex", "molecules": "Si₄H₁₂N₃F + HF₂⁻ + HF + 3 H₂O", "free_energy_at_25_C_kJ_per_mol": {"ωB97M-V": 25.2, "PBE0-D3(BJ)": 25.9, "r²SCAN-D4": 20.4, "LC-ωPBE-D3(BJ)": 31.0, "ωB97M-V in C-PCM": 30.7}, "energy_without_thermal_terms_by_ωB97M-V_kJ_per_mol": -36.7, "centre": "Si2", "centre's_charge": 1.84, "centre's_neighbours": [{"atoms": "Si2–N7", "group": "NH(Si), which leaves", "length_ang": 1.698, "bond_order": 0.8, "charge": -1.21, "hydrogen_bonds_accepted": 0}, {"atoms": "Si2–F1", "group": "F", "length_ang": 1.638, "bond_order": 0.59, "charge": -0.57, "hydrogen_bonds_accepted": 1, "angle_from_the_leaving_atom": 107}, {"atoms": "Si2–N3", "group": "NH(Si)", "length_ang": 1.705, "bond_order": 0.79, "charge": -1.2, "hydrogen_bonds_accepted": 0, "angle_from_the_leaving_atom": 111}, {"atoms": "Si2–N5", "group": "NH(Si)", "length_ang": 1.699, "bond_order": 0.8, "charge": -1.21, "hydrogen_bonds_accepted": 0, "angle_from_the_leaving_atom": 112}]}, {"point": "saddle 1", "what": "Between the two ends of its descents, Si2–F9 forms and H23 moves from F9 to O12.", "unstable_mode_per_cm": "146i", "that_mode_mostly_changes": ["Si2–F9", "F9–H23", "O12–H23"], "free_energy_at_25_C_kJ_per_mol": {"ωB97M-V": 43.5, "PBE0-D3(BJ)": 49.1, "r²SCAN-D4": 33.2, "LC-ωPBE-D3(BJ)": 51.3, "ωB97M-V in C-PCM": 54.9}, "energy_without_thermal_terms_by_ωB97M-V_kJ_per_mol": -21.4, "centre": "Si2", "centre's_charge": 1.83, "centre's_neighbours": [{"atoms": "Si2–N7", "group": "NH(Si), which leaves", "length_ang": 1.709, "bond_order": 0.78, "charge": -1.19, "hydrogen_bonds_accepted": 0}, {"atoms": "Si2–F1", "group": "F", "length_ang": 1.652, "bond_order": 0.56, "charge": -0.6, "hydrogen_bonds_accepted": 0, "angle_from_the_leaving_atom": 99}, {"atoms": "Si2–N3", "group": "NH(Si)", "length_ang": 1.71, "bond_order": 0.79, "charge": -1.19, "hydrogen_bonds_accepted": 0, "angle_from_the_leaving_atom": 119}, {"atoms": "Si2–N5", "group": "NH(Si)", "length_ang": 1.727, "bond_order": 0.74, "charge": -1.18, "hydrogen_bonds_accepted": 1, "angle_from_the_leaving_atom": 117}, {"atoms": "Si2–F9", "group": "F", "length_ang": 2.504, "bond_order": 0.1, "charge": -0.62, "hydrogen_bonds_accepted": 1, "angle_from_the_leaving_atom": 79}], "other_changing_bonds": [{"atoms": "F9–H23", "length_ang": 1.185, "bond_order": 0.37}, {"atoms": "O12–H23", "length_ang": 1.163, "bond_order": 0.47}]}, {"point": "intermediate 1", "what": "an adduct", "molecules": "Si₄H₁₂N₃F₂⁻ + 2 HF + 3 H₂O", "free_energy_at_25_C_kJ_per_mol": {"ωB97M-V": 10.1, "PBE0-D3(BJ)": 18.3, "r²SCAN-D4": -0.5, "LC-ωPBE-D3(BJ)": 21.3, "ωB97M-V in C-PCM": 18.4}, "energy_without_thermal_terms_by_ωB97M-V_kJ_per_mol": -65.3, "centre": "Si2", "centre's_charge": 1.81, "centre's_neighbours": [{"atoms": "Si2–N7", "group": "NH(Si), which leaves", "length_ang": 1.736, "bond_order": 0.74, "charge": -1.18, "hydrogen_bonds_accepted": 0}, {"atoms": "Si2–F1", "group": "F", "length_ang": 1.746, "bond_order": 0.44, "charge": -0.64, "hydrogen_bonds_accepted": 0, "angle_from_the_leaving_atom": 90}, {"atoms": "Si2–N3", "group": "NH(Si)", "length_ang": 1.74, "bond_order": 0.74, "charge": -1.18, "hydrogen_bonds_accepted": 0, "angle_from_the_leaving_atom": 122}, {"atoms": "Si2–N5", "group": "NH(Si)", "length_ang": 1.768, "bond_order": 0.68, "charge": -1.16, "hydrogen_bonds_accepted": 1, "angle_from_the_leaving_atom": 118}, {"atoms": "Si2–F9", "group": "F", "length_ang": 1.784, "bond_order": 0.41, "charge": -0.61, "hydrogen_bonds_accepted": 1, "angle_from_the_leaving_atom": 91}]}, {"point": "saddle 2", "what": "Between the two ends of its descents, H23 moves from O12 to F10, H27 moves from F10 to O13, H29 moves from F11 to O12 and H31 moves from O13 to N5.", "unstable_mode_per_cm": "923i", "that_mode_mostly_changes": ["N5–H31", "O13–H31"], "free_energy_at_25_C_kJ_per_mol": {"ωB97M-V": 23.2, "PBE0-D3(BJ)": 22.7, "r²SCAN-D4": 2.5, "LC-ωPBE-D3(BJ)": 26.0, "ωB97M-V in C-PCM": 33.0}, "energy_without_thermal_terms_by_ωB97M-V_kJ_per_mol": -45.7, "centre": "Si2", "centre's_charge": 1.82, "centre's_neighbours": [{"atoms": "Si2–N7", "group": "NH(Si), which leaves", "length_ang": 1.729, "bond_order": 0.77, "charge": -1.18, "hydrogen_bonds_accepted": 0}, {"atoms": "Si2–F1", "group": "F", "length_ang": 1.737, "bond_order": 0.45, "charge": -0.63, "hydrogen_bonds_accepted": 0, "angle_from_the_leaving_atom": 90}, {"atoms": "Si2–N3", "group": "NH(Si)", "length_ang": 1.73, "bond_order": 0.77, "charge": -1.18, "hydrogen_bonds_accepted": 0, "angle_from_the_leaving_atom": 126}, {"atoms": "Si2–N5", "group": "NH(Si)", "length_ang": 1.812, "bond_order": 0.6, "charge": -1.08, "hydrogen_bonds_accepted": 1, "angle_from_the_leaving_atom": 117}, {"atoms": "Si2–F9", "group": "F", "length_ang": 1.77, "bond_order": 0.42, "charge": -0.61, "hydrogen_bonds_accepted": 1, "angle_from_the_leaving_atom": 91}], "other_changing_bonds": [{"atoms": "N5–H31", "length_ang": 1.34, "bond_order": 0.38}, {"atoms": "F10–H23", "length_ang": 1.447, "bond_order": 0.19}, {"atoms": "F10–H27", "length_ang": 1.424, "bond_order": 0.21}, {"atoms": "F11–H29", "length_ang": 1.132, "bond_order": 0.42}, {"atoms": "O12–H23", "length_ang": 1.03, "bond_order": 0.65}, {"atoms": "O12–H29", "length_ang": 1.219, "bond_order": 0.41}, {"atoms": "O13–H27", "length_ang": 1.038, "bond_order": 0.63}, {"atoms": "O13–H31", "length_ang": 1.186, "bond_order": 0.46}]}, {"point": "intermediate 2", "what": "an adduct", "molecules": "Si₄H₁₃N₃F₂ + HF₂⁻ + 3 H₂O", "free_energy_at_25_C_kJ_per_mol": {"ωB97M-V": -8.9, "PBE0-D3(BJ)": 3.3, "r²SCAN-D4": -11.5, "LC-ωPBE-D3(BJ)": 1.7, "ωB97M-V in C-PCM": 6.0}, "energy_without_thermal_terms_by_ωB97M-V_kJ_per_mol": -90.6, "note": "It's the same molecule as intermediate 3, but for its conformer and any protons away from the centre, with a like group named as the one that leaves. So no saddle need be crossed between them.", "centre": "Si2", "centre's_charge": 1.83, "centre's_neighbours": [{"atoms": "Si2–N7", "group": "NH(Si), which leaves", "length_ang": 1.735, "bond_order": 0.76, "charge": -1.17, "hydrogen_bonds_accepted": 1}, {"atoms": "Si2–F1", "group": "F", "length_ang": 1.756, "bond_order": 0.42, "charge": -0.61, "hydrogen_bonds_accepted": 1, "angle_from_the_leaving_atom": 89}, {"atoms": "Si2–N3", "group": "NH₂(Si)", "length_ang": 1.863, "bond_order": 0.53, "charge": -0.96, "hydrogen_bonds_accepted": 0, "angle_from_the_leaving_atom": 116}, {"atoms": "Si2–N5", "group": "NH(Si)", "length_ang": 1.721, "bond_order": 0.79, "charge": -1.18, "hydrogen_bonds_accepted": 0, "angle_from_the_leaving_atom": 128}, {"atoms": "Si2–F9", "group": "F", "length_ang": 1.715, "bond_order": 0.48, "charge": -0.63, "hydrogen_bonds_accepted": 0, "angle_from_the_leaving_atom": 92}]}, {"point": "intermediate 3", "what": "an adduct", "molecules": "Si₄H₁₃N₃F₂ + HF₂⁻ + 3 H₂O", "free_energy_at_25_C_kJ_per_mol": {"ωB97M-V": -12.2, "PBE0-D3(BJ)": -1.6, "r²SCAN-D4": -16.3, "LC-ωPBE-D3(BJ)": -2.4, "ωB97M-V in C-PCM": -0.3}, "energy_without_thermal_terms_by_ωB97M-V_kJ_per_mol": -96.0, "note": "It's the same molecule as intermediate 2, but for its conformer and any protons away from the centre, with a like group named as the one that leaves. So no saddle need be crossed between them.", "centre": "Si2", "centre's_charge": 1.83, "centre's_neighbours": [{"atoms": "Si2–N7", "group": "NH₂(Si), which leaves", "length_ang": 1.863, "bond_order": 0.52, "charge": -0.96, "hydrogen_bonds_accepted": 0}, {"atoms": "Si2–F1", "group": "F", "length_ang": 1.71, "bond_order": 0.49, "charge": -0.65, "hydrogen_bonds_accepted": 0, "angle_from_the_leaving_atom": 88}, {"atoms": "Si2–N3", "group": "NH(Si)", "length_ang": 1.725, "bond_order": 0.78, "charge": -1.17, "hydrogen_bonds_accepted": 0, "angle_from_the_leaving_atom": 115}, {"atoms": "Si2–N5", "group": "NH(Si)", "length_ang": 1.737, "bond_order": 0.76, "charge": -1.16, "hydrogen_bonds_accepted": 1, "angle_from_the_leaving_atom": 116}, {"atoms": "Si2–F9", "group": "F", "length_ang": 1.74, "bond_order": 0.44, "charge": -0.63, "hydrogen_bonds_accepted": 0, "angle_from_the_leaving_atom": 87}]}, {"point": "saddle 3", "what": "Between the two ends of its descents, Si2–N7 breaks.", "unstable_mode_per_cm": "138i", "that_mode_mostly_changes": ["Si2–N7"], "free_energy_at_25_C_kJ_per_mol": {"ωB97M-V": 6.5, "PBE0-D3(BJ)": 22.0, "r²SCAN-D4": 6.4, "LC-ωPBE-D3(BJ)": 22.4, "ωB97M-V in C-PCM": 20.1}, "energy_without_thermal_terms_by_ωB97M-V_kJ_per_mol": -66.2, "centre": "Si2", "centre's_charge": 1.91, "centre's_neighbours": [{"atoms": "Si2–N7", "group": "NH₂(Si), which leaves", "length_ang": 2.556, "bond_order": 0.16, "charge": -0.99, "hydrogen_bonds_accepted": 0}, {"atoms": "Si2–F1", "group": "F", "length_ang": 1.653, "bond_order": 0.56, "charge": -0.6, "hydrogen_bonds_accepted": 0, "angle_from_the_leaving_atom": 169}, {"atoms": "Si2–N3", "group": "NH(Si)", "length_ang": 1.704, "bond_order": 0.8, "charge": -1.19, "hydrogen_bonds_accepted": 1, "angle_from_the_leaving_atom": 82}, {"atoms": "Si2–N5", "group": "NH(Si)", "length_ang": 1.704, "bond_order": 0.78, "charge": -1.2, "hydrogen_bonds_accepted": 0, "angle_from_the_leaving_atom": 86}, {"atoms": "Si2–F9", "group": "F", "length_ang": 1.618, "bond_order": 0.62, "charge": -0.57, "hydrogen_bonds_accepted": 0, "angle_from_the_leaving_atom": 76}]}, {"point": "the products' complex", "molecules": "Si₃H₈N₂F₃⁻ + SiH₆N⁺ + F⁻ + 3 H₂O", "free_energy_at_25_C_kJ_per_mol": {"ωB97M-V": -62.1, "PBE0-D3(BJ)": -47.8, "r²SCAN-D4": -63.8, "LC-ωPBE-D3(BJ)": -52.9, "ωB97M-V in C-PCM": -39.0}, "energy_without_thermal_terms_by_ωB97M-V_kJ_per_mol": -135.2, "centre": "Si2", "centre's_charge": 1.9, "centre's_neighbours": [{"atoms": "Si2–N7", "group": "NH₃(Si), which leaves", "length_ang": 3.703, "bond_order": 0, "charge": -0.8, "hydrogen_bonds_accepted": 0}, {"atoms": "Si2–F1", "group": "F", "length_ang": 1.721, "bond_order": 0.47, "charge": -0.65, "hydrogen_bonds_accepted": 0}, {"atoms": "Si2–N3", "group": "NH(Si)", "length_ang": 1.746, "bond_order": 0.71, "charge": -1.18, "hydrogen_bonds_accepted": 1}, {"atoms": "Si2–N5", "group": "NH(Si)", "length_ang": 1.729, "bond_order": 0.75, "charge": -1.19, "hydrogen_bonds_accepted": 0}, {"atoms": "Si2–F9", "group": "F", "length_ang": 1.748, "bond_order": 0.45, "charge": -0.62, "hydrogen_bonds_accepted": 1}, {"atoms": "Si2–F10", "group": "F", "length_ang": 1.65, "bond_order": 0.59, "charge": -0.6, "hydrogen_bonds_accepted": 0}], "imaginary_modes_counted_as_real_per_cm": ["69i", "20i", "6i"]}], "barrier": {"at_25_C_kJ_per_mol": {"ωB97M-V": 43.5, "PBE0-D3(BJ)": 49.1, "r²SCAN-D4": 33.2, "LC-ωPBE-D3(BJ)": 51.3, "ωB97M-V in C-PCM": 54.9}, "range_over_the_methods_kJ_per_mol": 21.7, "that_range_as_percent_of_ωB97M-V's_barrier": 50, "by_ωB97M-V_it_runs": "from the separate reactants to saddle 1", "its_parts_by_ωB97M-V_kJ_per_mol": {"energy_in_a_vacuum": -71.2, "the_continuum": 49.7, "zero_point_energy": 5.3, "thermal_enthalpy": -1.6, "minus_T_times_entropy": 61.2}, "the_same_rise_by_the_structures'_B3LYP-D4_kJ_per_mol": 53.1}, "rates": [{"celsius": 25, "barrier_by_ωB97M-V_kJ_per_mol": 43.5, "log10_of_the_rate_per_second_with_1_mol_per_L_of_etchant": {"ωB97M-V": 5.2, "PBE0-D3(BJ)": 4.2, "r²SCAN-D4": 7.0, "LC-ωPBE-D3(BJ)": 3.8, "ωB97M-V in C-PCM": 3.2}, "log10_of_the_dilute_rate_constant_from_the_separate_reactants_by_ωB97M-V_L_per_mol_s": 5.2}, {"celsius": 80, "barrier_by_ωB97M-V_kJ_per_mol": 55.0, "log10_of_the_rate_per_second_with_1_mol_per_L_of_etchant": {"ωB97M-V": 4.7, "PBE0-D3(BJ)": 3.9, "r²SCAN-D4": 6.2, "LC-ωPBE-D3(BJ)": 3.6, "ωB97M-V in C-PCM": 3.0}}], "net_reaction": {"about": "That bond's reaction with the neutral reagent, between separate molecules in the continuum with no explicit water, each at 1 mol/L but for water, which is pure. Against eight measured equilibria, ωB97M-V's net reactions are 28 kJ/mol (109%) too favourable for the four in which HF replaces a borate's OH, and 6 (47%) off on average for the rest. Against the NBS tables (Wagman et al., J. Phys. Chem. Ref. Data 11, Suppl. 2, 1982), ωB97M-V in SMD hydrates a lone HF 14 kJ/mol (43%) too weakly, and a water 4 kJ/mol (16%) too strongly, which by itself makes the side with HF too high.", "smiles": "F + F[Si](N[SiH3])(N[SiH3])N[SiH3] >> F[Si](F)(N[SiH3])N[SiH3] + N[SiH3]", "free_energy_at_25_C_kJ_per_mol": {"ωB97M-V": -67.5, "PBE0-D3(BJ)": -61.6, "r²SCAN-D4": -72.6, "LC-ωPBE-D3(BJ)": -59.2, "CCSD(T)": -67.9, "ωB97M-V in C-PCM": -68.1}, "energy_without_thermal_terms_by_ωB97M-V_kJ_per_mol": -60.4}, "other_saddles_or_held_points": {"about": "These are the structures' own B3LYP-D4 energies, with no thermal terms, above the reactants' complex. None is on the paths above.", "list": [{"between": ["the products' complex", "an adduct"], "is_a_saddle": true, "energy_kJ_per_mol": -28.0, "changing_bonds_ang": ["Si–N 3.11"]}, {"between": ["an adduct", "an adduct"], "is_a_saddle": true, "energy_kJ_per_mol": -4.1, "changing_bonds_ang": ["N–H 1.47", "F–H 1.31", "O–H 1.08", "O–H 1.10"]}, {"between": ["intermediate 3", "an adduct"], "is_a_saddle": true, "energy_kJ_per_mol": 19.7, "changing_bonds_ang": ["Si–F 2.33"]}, {"between": ["the reactants' complex", "intermediate 2"], "is_a_saddle": true, "energy_kJ_per_mol": 37.4, "changing_bonds_ang": ["Si–F 2.51", "N–H 1.49", "F–H 1.03"]}, {"between": ["the reactants' complex", "intermediate 3"], "is_a_saddle": true, "energy_kJ_per_mol": 39.1, "changing_bonds_ang": ["Si–F 2.83"]}]}, "starts_in_the_search": 9083, "series": ["SiF–NHSiH₃, with F or NHSiH₃ on the centre, in which what changes is the number of NHSiH₃ groups on the centre", "Si(NHSiH₃)₂F–NHSiH₃ with each etchant"], "structures_ang": {"the separate cluster": ["F 2.335 0.497 1.567", "Si 1.005 0.212 0.675", "N 0.763 -1.472 0.594", "Si -0.725 -2.318 0.884", "N 1.253 0.856 -0.883", "Si 0.947 0.055 -2.392", "N -0.323 0.971 1.425", "Si -1.495 1.994 0.653", "H 1.566 -2.056 0.354", "H -1.124 -2.294 2.315", "H -0.524 -3.727 0.468", "H -1.836 -1.725 0.099", "H 1.613 1.810 -0.951", "H 1.922 -1.033 -2.667", "H 1.054 1.072 -3.465", "H -0.410 -0.544 -2.410", "H -0.460 0.817 2.426", "H -0.924 3.302 0.241", "H -2.584 2.236 1.629", "H -2.053 1.347 -0.560"], "the reactants' complex": ["F 1.524 -1.224 0.591", "Si 1.143 -0.180 -0.613", "N 1.731 -0.839 -2.071", "Si 0.783 -1.297 -3.450", "N 1.903 1.307 -0.297", "Si 2.927 2.217 -1.354", "N -0.549 -0.045 -0.633", "Si -1.439 1.371 -1.089", "F -2.454 -1.995 0.427", "F 0.711 2.243 2.254", "F -1.606 -3.377 2.043", "O -3.138 0.197 1.767", "O 0.317 -1.803 3.091", "O -0.841 0.642 3.140", "H 2.728 -1.051 -2.133", "H 1.727 -1.714 -4.515", "H -0.040 -0.164 -3.942", "H -0.140 -2.425 -3.161", "H 1.639 1.758 0.587", "H 2.254 2.564 -2.632", "H 3.296 3.470 -0.651", "H 4.167 1.475 -1.699", "H -2.961 -0.641 1.272", "H -1.587 2.361 0.008", "H -2.792 0.956 -1.531", "H -0.744 2.053 -2.209", "H -2.015 -2.727 1.259", "H -1.118 -0.839 -0.309", "H -1.682 0.530 2.620", "H -3.856 -0.017 2.381", "H 0.884 -1.672 2.311", "H -0.381 -2.421 2.772", "H -0.422 -0.261 3.157", "H 0.030 1.548 2.609"], "saddle 1": ["F 2.105 1.780 -0.546", "Si 0.814 0.848 -0.989", "N 1.136 0.549 -2.642", "Si 0.753 -0.801 -3.649", "N 1.066 -0.505 0.055", "Si 2.629 -1.136 0.490", "N -0.452 1.919 -0.576", "Si -0.359 3.411 0.289", "F -1.192 -0.526 -1.589", "F -0.909 -3.104 1.356", "F -0.178 -2.329 3.387", "O -2.427 -1.433 0.189", "O -0.058 0.294 2.653", "O -2.681 0.469 2.004", "H 1.627 1.311 -3.114", "H 1.780 -0.837 -4.727", "H -0.565 -0.727 -4.330", "H 0.832 -2.072 -2.892", "H 0.345 -1.225 0.001", "H 3.285 -0.268 1.498", "H 2.425 -2.486 1.066", "H 3.546 -1.242 -0.676", "H -1.820 -0.987 -0.696", "H 0.408 3.271 1.552", "H -1.747 3.831 0.610", "H 0.286 4.499 -0.495", "H -0.518 -2.707 2.427", "H -1.381 1.622 -0.871", "H -2.577 -0.695 0.857", "H -1.840 -2.112 0.651", "H 0.347 0.148 1.769", "H -0.071 -0.609 3.041", "H -1.724 0.515 2.274", "H -2.888 1.336 1.624"], "intermediate 1": ["F 1.921 1.603 -0.655", "Si 0.785 0.317 -0.981", "N 1.266 0.250 -2.652", "Si 0.689 -0.811 -3.875", "N 1.621 -0.698 0.201", "Si 3.251 -0.404 0.721", "N -0.515 1.327 -0.431", "Si -0.385 2.923 0.196", "F -0.356 -1.015 -1.306", "F -1.487 1.053 2.951", "F -1.306 -2.836 2.148", "O -2.320 -1.856 0.246", "O 0.164 -0.627 2.592", "O -3.402 0.424 1.138", "H 1.983 0.914 -2.935", "H 1.420 -0.479 -5.130", "H -0.764 -0.671 -4.164", "H 0.936 -2.251 -3.592", "H 1.395 -1.690 0.114", "H 3.708 -1.627 1.435", "H 4.215 -0.150 -0.383", "H 3.329 0.731 1.673", "H -2.765 -1.017 0.558", "H 0.471 3.041 1.406", "H -1.753 3.373 0.570", "H 0.139 3.905 -0.794", "H -0.744 0.331 2.770", "H -1.447 0.919 -0.413", "H -1.775 -2.407 1.278", "H -1.593 -1.559 -0.356", "H 0.662 -0.549 1.725", "H -0.324 -1.482 2.519", "H -2.768 0.710 1.834", "H -4.248 0.305 1.594"], "saddle 2": ["F 1.346 2.145 -0.324", "Si 0.344 0.894 -0.996", "N 1.198 0.931 -2.500", "Si 0.968 -0.079 -3.877", "N 0.954 -0.222 0.295", "Si 2.612 -0.033 0.887", "N -1.072 1.812 -0.622", "Si -1.150 3.316 0.215", "F -0.647 -0.431 -1.624", "F -2.874 -0.243 1.690", "F -1.018 -3.541 0.956", "O -2.297 -1.868 -0.087", "O -0.509 -0.059 2.346", "O 0.006 -2.541 3.202", "H 1.940 1.624 -2.574", "H 1.964 0.341 -4.900", "H -0.381 0.043 -4.490", "H 1.195 -1.523 -3.599", "H 0.777 -1.197 0.035", "H 2.985 -1.329 1.508", "H 3.568 0.266 -0.202", "H 2.660 1.023 1.920", "H -2.580 -1.192 0.637", "H -0.573 3.266 1.585", "H -2.590 3.670 0.347", "H -0.479 4.433 -0.501", "H -1.513 -0.093 2.083", "H -1.965 1.394 -0.871", "H -1.626 -2.733 0.448", "H -1.713 -1.365 -0.702", "H 0.149 -0.096 1.360", "H 0.965 -2.687 3.200", "H -0.325 -2.982 2.380", "H -0.319 -0.942 2.776"], "intermediate 2": ["F 0.232 -1.027 0.659", "Si -1.200 -0.024 0.493", "N -0.345 0.797 -0.945", "Si -1.161 2.155 -1.815", "N -2.121 -1.421 0.096", "Si -1.605 -3.070 0.064", "N -0.872 0.640 2.062", "Si 0.175 -0.058 3.261", "F -2.536 1.026 0.260", "F 3.817 0.393 -0.788", "F 2.143 1.941 -0.512", "O 0.826 3.092 1.550", "O 2.267 -1.849 -1.006", "O 0.433 -1.131 -2.920", "H -0.121 0.058 -1.655", "H -2.401 1.649 -2.429", "H -1.383 3.272 -0.882", "H -0.207 2.559 -2.873", "H -3.106 -1.260 -0.108", "H -0.555 -3.339 -0.950", "H -2.797 -3.888 -0.286", "H -1.092 -3.549 1.373", "H -1.611 1.239 2.431", "H -0.099 -1.493 3.528", "H 1.607 0.080 2.902", "H -0.061 0.694 4.521", "H 3.045 1.127 -0.652", "H 0.606 1.134 -0.665", "H 0.205 2.358 1.731", "H 1.390 2.732 0.832", "H 2.899 -1.099 -0.949", "H 1.589 -1.633 -0.335", "H 0.863 -0.657 -3.648", "H 1.174 -1.447 -2.345"], "intermediate 3": ["F -1.326 2.014 0.358", "Si -1.155 0.511 -0.439", "N -2.859 0.245 -0.465", "Si -3.707 -1.073 -1.195", "N -0.137 1.198 -1.668", "Si 0.435 0.369 -3.082", "N -0.274 -0.134 1.070", "Si -1.320 -0.880 2.339", "F -0.914 -1.062 -1.144", "F 1.368 1.710 2.371", "F 2.970 0.292 3.224", "O 3.776 -0.330 0.634", "O 1.682 -2.037 0.187", "O 2.364 1.946 -0.140", "H -3.436 0.992 -0.084", "H -3.427 -1.221 -2.647", "H -5.159 -0.788 -1.041", "H -3.433 -2.382 -0.551", "H -0.170 2.215 -1.738", "H 1.405 -0.700 -2.740", "H 1.138 1.380 -3.915", "H -0.641 -0.230 -3.913", "H 0.279 0.629 1.520", "H -2.283 0.142 2.788", "H -0.421 -1.285 3.441", "H -1.986 -2.051 1.741", "H 2.218 0.955 2.853", "H 0.432 -0.847 0.767", "H 3.357 0.473 0.241", "H 3.637 -0.200 1.595", "H 1.495 -2.020 -0.765", "H 2.490 -1.475 0.299", "H 1.598 1.660 -0.679", "H 2.003 1.987 0.775"], "saddle 3": ["F 3.396 0.645 0.473", "Si 1.871 0.019 0.593", "N 1.002 1.388 0.067", "Si 1.639 3.010 -0.059", "N 1.770 -0.453 2.228", "Si 0.797 0.237 3.487", "N -0.421 -1.078 0.317", "Si -0.545 -2.579 1.202", "F 2.138 -1.201 -0.434", "F -2.427 1.155 -2.062", "F -1.966 1.528 0.165", "O -0.313 -1.958 -2.854", "O 0.154 0.827 -2.813", "O -3.017 -1.437 -2.269", "H -0.019 1.363 0.149", "H 2.294 3.465 1.193", "H 0.483 3.892 -0.348", "H 2.624 3.115 -1.162", "H 0.594 0.975 -1.954", "H 1.364 1.503 4.026", "H -0.549 0.536 2.949", "H 0.702 -0.732 4.605", "H -2.197 1.368 -0.859", "H 0.714 -3.344 1.051", "H -1.662 -3.436 0.718", "H -0.790 -2.269 2.628", "H -3.650 -1.554 -2.993", "H -1.163 -0.405 0.526", "H -2.868 -0.461 -2.212", "H -1.282 -1.895 -2.702", "H -0.036 -1.016 -2.905", "H -0.796 0.997 -2.612", "H -0.417 -1.216 -0.698", "H 2.577 -0.987 2.561"], "the products' complex": ["F -0.273 -3.379 -1.031", "Si -1.238 -1.962 -1.184", "N 0.063 -1.180 -2.047", "Si 1.416 -1.995 -2.773", "N -1.458 -1.856 0.528", "Si -2.534 -0.808 1.383", "N 1.416 0.198 0.234", "Si 1.478 -0.696 1.819", "F -2.241 -0.544 -1.379", "F -2.340 -2.813 -2.068", "F 0.321 2.554 0.428", "O -1.491 2.145 -1.497", "O 2.355 4.169 -0.024", "O -0.480 2.712 2.934", "H 2.837 4.225 0.814", "H 2.384 -2.461 -1.749", "H 1.041 -3.152 -3.624", "H 2.105 -0.998 -3.634", "H -1.106 1.982 3.048", "H -3.949 -0.915 0.940", "H -2.481 -1.206 2.815", "H -2.143 0.621 1.298", "H 0.879 -0.303 -0.515", "H 2.680 -0.175 2.501", "H 0.253 -0.363 2.559", "H 1.604 -2.130 1.507", "H -0.200 2.648 1.986", "H -0.180 -0.290 -2.484", "H -0.837 2.296 -0.775", "H 0.970 1.169 0.326", "H 1.589 3.570 0.166", "H -1.740 1.205 -1.420", "H 2.356 0.350 -0.154", "H -1.057 -2.618 1.072"]}, "run_times": ["search by a learned potential (OrbMol-v2) plus a model of solvation (34 atoms): 667 s on 32 vCPUs (Intel Xeon).", "convergence of saddles, with the descents to their ends, by B3LYP-D4 in C-PCM water, in PySCF, 8 runs (34 atoms): 390 to 1,204 s each on 16 vCPUs (AMD EPYC, Intel Xeon).", "relaxation of the lowest candidates by B3LYP-D4 in C-PCM water, in PySCF, 5 runs (34 atoms): 631 to 854 s each on 16 vCPUs (Intel Xeon).", "vibrations by B3LYP-D4 in C-PCM water, in PySCF, 8 runs (34 atoms): 1,030 to 1,591 s each on 32 vCPUs (AMD EPYC, Intel Xeon).", "def2-TZVPD single points in PySCF, in four functionals in SMD water, and in ωB97M-V also in C-PCM and a vacuum, 12 runs (34 atoms): 869 to 1,263 s each on 8 vCPUs (AMD EPYC, Intel Xeon).", "search by a learned potential (OrbMol-v2) plus a model of solvation, 4 runs (14 to 20 atoms): 138 to 416 s each on 16 vCPUs (AMD EPYC, Intel Xeon).", "relaxation of the lowest candidates by B3LYP-D4 in C-PCM water, in PySCF (20 atoms): 279 s on 8 vCPUs (AMD EPYC).", "vibrations by B3LYP-D4 in C-PCM water, in PySCF, 2 runs (15 to 20 atoms): 170 to 279 s each on 16 vCPUs (AMD EPYC).", "relaxation of the lowest candidates by B3LYP-D4 in C-PCM water, in PySCF, 8 runs (2 to 15 atoms): 12 to 218 s each on 4 vCPUs (AMD EPYC).", "vibrations by B3LYP-D4 in C-PCM water, in PySCF, 4 runs (2 to 14 atoms): 7 to 282 s each on 4 vCPUs (AMD EPYC).", "def2-TZVPD single points in PySCF, in four functionals in SMD water, and in ωB97M-V also in C-PCM and a vacuum, 6 runs (2 to 20 atoms): 11 to 386 s each on 4 vCPUs (AMD EPYC).", "search by a learned potential (OrbMol-v2) plus a model of solvation, 2 runs (2 to 7 atoms): 11 to 22 s each on 4 vCPUs (AMD EPYC)."]}